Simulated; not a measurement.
{"formula": "Zn3Fe4Mo6O24", "space_group": "P-1", "property": "orbital make-up of the electronic states", "method": {"name": "r²SCAN+U (U = 2.5 eV on Fe and 2.7 eV on Mo), with Löwdin's projections of the states", "program": "our DFT code", "known_error": "In our tests on eleven compounds of Cr to Ni, VASP's U, which acts on other orbitals than our DFT code's, gave the d states 1 to 9 points more of the valence edge, in one made the lowest empty state another band's, and moved the d states' centre up by up to 0.4 eV and the anion's p down by up to 0.6 in the five where those were compared, while another choice of orbitals often changes a share by 10 to 60% of itself."}, "notes": ["Our DFT code projects the states on free atoms' orbitals, made orthogonal by Löwdin's method, and our own script averages over energy, so counts and shares are approximate.", "A shell's centre is the mean energy of the middle 80% of its filled states, over all its element's atoms, and its marks are the means around their 10% and 90% points. Its count includes its share of the bonds, so a formally empty shell has one too.", "What a shell has below the lowest energy that is counted, as in the 2s bands of N, O and F, is left out, so its count can be short.", "In our tests against measurement (in arXiv:1505.05245 and arXiv:2007.11150), r²SCAN put the d states of Zn and Cd 1.6 to 3.2 eV too high.", "Energies are from the valence-band top, and states are counted down to −12 eV, or −17 for Zn 3d. A shell may have gaps between its marks, so its centre is a mean and needn't be a level. Weight in a distant band can pull a mark far out, and the centre too.", "The U lowers the filled states of the shell that it acts on and raises the empty ones, so these figures depend on its size.", "The shares of the highest filled and the lowest empty state are means over any states that are degenerate with them. Those within 0.3 eV can differ, since a flatter band nearby can outweigh that state.", "The rest of the states lies in shells that aren't named, such as most elements' outer s, or in no orbital, as between the atoms. Most metals' empty p shells aren't projected on, so their neighbours' counts and shares take in part of that weight.", "The remaining notes are on the crystal's structure and ground state.", "The gap in r²SCAN+U may be too narrow, but a U on Mo or W can also open a gap in a crystal that is really a metal.", "r²SCAN+U can choose the wrong magnetic order, or give one to a crystal that really has none."], "caution": "The crystal's structure or ground state is in some doubt; see the notes after the results.", "values": {"filled_shells": {"Zn 3d": {"electrons_per_atom": 9.9, "centre_eV": -6.67, "lower_mark_eV": -7.6, "upper_mark_eV": -4.5}, "Fe 3d": {"electrons_per_atom": 6.1, "centre_eV": -3.94, "lower_mark_eV": -6.9, "upper_mark_eV": -0.9}, "Mo 4d": {"electrons_per_atom": 3.4, "centre_eV": -6.12, "lower_mark_eV": -7.7, "upper_mark_eV": -3.0}, "O 2p": {"electrons_per_atom": 4.9, "centre_eV": -4.9, "lower_mark_eV": -7.4, "upper_mark_eV": -2.9}}, "shares_within_0.3_eV_of_the_valence_band_top_percent": {"Mo 4d": 44, "O 2p": 42, "Fe 3d": 7, "the rest": 6}, "shares_within_0.3_eV_of_the_conduction_band_bottom_percent": {"Mo 4d": 54, "O 2p": 30, "Fe 3d": 6, "the rest": 10}, "shares_of_the_highest_filled_state_percent": {"O 2p": 48, "Mo 4d": 45, "Fe 3d": 2, "Zn 3d": 1, "the rest": 5}, "shares_of_the_lowest_empty_state_percent": {"Mo 4d": 53, "O 2p": 25, "Fe 3d": 8, "the rest": 14}, "other_spins_edge_below_the_valence_band_top_eV": 1.74, "other_spins_edge_above_the_conduction_band_bottom_eV": 0.03, "top_and_bottom_have_opposite_spins": false}, "structure": {"cell": {"a": 7.084, "b": 8.053, "c": 9.981, "alpha": 102.99, "beta": 104.14, "gamma": 103.19}, "sites": [["Zn", "1a", 0, 0, 0], ["Zn", "2i", 0.2814, 0.7815, 0.2753], ["Fe", "2i", 0.0539, 0.7249, 0.5056], ["Fe", "2i", 0.3764, 0.4473, 0.1084], ["Mo", "2i", 0.1032, 0.5907, 0.8299], ["Mo", "2i", 0.2258, 0.1727, 0.7803], ["Mo", "2i", 0.4026, 0.2271, 0.3929], ["O", "2i", 0.0118, 0.2554, 0.6965], ["O", "2i", 0.0752, 0.5768, 0.6462], ["O", "2i", 0.1315, 0.8124, 0.9185], ["O", "2i", 0.1276, 0.5268, 0.1462], ["O", "2i", 0.1691, 0.9589, 0.6593], ["O", "2i", 0.206, 0.1933, 0.969], ["O", "2i", 0.2373, 0.2696, 0.4903], ["O", "2i", 0.2799, 0.0167, 0.2545], ["O", "2i", 0.3246, 0.5294, 0.9097], ["O", "2i", 0.3631, 0.769, 0.4814], ["O", "2i", 0.4438, 0.3859, 0.3011], ["O", "2i", 0.4953, 0.2751, 0.7959]], "relaxed_in": "r²SCAN+U (U = 2.5 eV on Fe and 2.7 eV on Mo)", "starting_structure": "a calculated one from the Materials Project"}, "ground_state": {"method": "r²SCAN+U", "program": "our DFT code", "energy_above_hull_meV_per_atom": 87, "magnetic_order": "ferrimagnetic", "kind_of_order_is_decided_in_this_method": false}, "notes_on_the_results": {"notes": ["The remaining notes are on the crystal's structure and ground state.", "Started from a learned potential's guess instead, DFT relaxes the crystal into another form, with space group P-1 and 13.06 Å³ per atom, which is 13 meV per atom lower, and which the energy above the hull doesn't count.", "The magnetic order is undecided, since the lowest states are too close to rank with confidence.", "The gap depends on the order: in r²SCAN+U and on the same k-points, another state, with opposed spins and no net moment, has a gap that is 0.05 eV wider.", "The electrons with a U may settle in several states, and this is the lowest that a search found in this cell."]}, "run_times": {"this_property": ["Our DFT code, r²SCAN+U single point with density of states (37 atoms, 48 k-points, 432-point k-mesh for the density of states, spin-polarised): 7.7 min on 16 vCPUs (Intel Xeon)."]}}